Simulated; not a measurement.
{"formula": "Y2In3NpTe6", "space_group": "C2/m", "property": "a calculation that gave no result", "of": {"calculation": "an absorption spectrum", "settings": {"gap": "HSE06", "wavelength": 589, "thickness": 500}}, "method": {"name": "an absorption spectrum, for the crystal as relaxed in r²SCAN+rVV10", "program": "dft"}, "notes": ["The remaining notes are on the crystal's structure and ground state.", "A partly filled 5f shell has several states in r²SCAN, and a calculation can end in one that is up to 0.1 eV per atom above the lowest, with another gap and another ranking of the magnetic orders.", "The ground state's moments on neptunium are the spins alone, without the orbital moments that spin–orbit coupling brings. The real moments on neptunium, and their order, may be quite different, or they may vanish.", "The ground state's band edges weren't searched for again with spin–orbit coupling, so its gap with that may be too wide. The ground state's two gaps alone don't show whether spin–orbit coupling has inverted the bands.", "r²SCAN+rVV10 can choose the wrong magnetic order, or give one to a crystal that really has none."], "caution": "The crystal's structure or ground state is in some doubt; see the notes after the results.", "structure": {"cell": {"a": 7.643, "b": 13.226, "c": 8.419, "beta": 107.58}, "sites": [["Y", "4g", 0, 0.1668, 0], ["In", "2c", 0, 0, 0.5], ["In", "4h", 0, 0.3348, 0.5], ["Np", "2b", 0, 0.5, 0], ["Te", "4i", 0.2343, 0, 0.2217], ["Te", "8j", 0.2444, 0.3305, 0.2238]], "relaxed_in": "r²SCAN+rVV10", "starting_structure": "a calculated one from the Alexandria database"}, "ground_state": {"method": "r²SCAN+rVV10", "program": "dft", "energy_above_hull_meV_per_atom": 26, "magnetic_order": "antiferromagnetic"}, "notes_on_the_results": {"notes": ["It was stopped before it finished.", "The remaining notes are on the crystal's structure and ground state.", "In r²SCAN+rVV10, a gap as narrow as this crystal's is often half the real one, or less."]}, "run_times": {"this_calculation": ["r²SCAN+rVV10 single point with independent-particle optics, with its SCF unconverged, 4 runs (24 atoms, 48 k-points, spin-polarised): from 15 min to 33 min (both of those: 183 empty bands) on 16 vCPUs (Intel Xeon), summing to 96 min.", "r²SCAN+rVV10 single point with independent-particle optics (24 atoms, 48 k-points, 1 k-point for the optics, 76 empty bands, spin-polarised): 58 min on 32 vCPUs (Intel Xeon).", "r²SCAN+rVV10 single point with independent-particle optics, out of memory (24 atoms, 48 k-points, 183 empty bands, spin-polarised): 2 s on 16 vCPUs (Intel Xeon).", "Together these used 56 vCPU-hours."]}}